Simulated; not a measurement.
{"formula": "HgCd2SeS2", "space_group": "Cmc2_1", "property": "effective masses", "method": {"name": "r²SCAN+rVV10 without spin–orbit coupling or phonons, as the bare bands' conductivity masses, averaged over each edge's carriers at 300 K", "program": "The DFT code and BoltzTraP2 26.3.1", "known_error": "In our tests against HSE06 with spin–orbit coupling, r²SCAN's mean masses were 8% off for the electrons of 12 semiconductors and 13% off for the holes of nine, which were mostly too light."}, "notes": ["A carrier's mass is the harmonic mean over directions.", "The distance to the next band is the least at one k-point, among the states within 0.1 eV of the edge.", "Spin–orbit coupling on its heavy atoms can change the masses markedly.", "The remaining notes are on the crystal's structure and ground state.", "Without spin–orbit coupling, a narrow gap in r²SCAN+rVV10 of a compound of Sb, Te, Hg or Tl can be too wide as well as too narrow."], "values": {"electron_mass_mₑ": 0.1, "electron_masses_by_direction_mₑ": {"along c": 0.1, "along a": 0.1, "along b": 0.11}, "electron_density_of_states_mass_mₑ": 0.097, "effective_density_of_conduction_states_at_300_K_per_cm3": 7.6e+17, "conduction_bottom_at": "Γ", "distance_to_the_next_conduction_band_eV": 1.44, "hole_mass_mₑ": 1.0, "hole_masses_by_direction_mₑ": {"along a": 0.89, "along b": 0.93, "along c": 1.4}, "hole_density_of_states_mass_mₑ": 1.4, "effective_density_of_valence_states_at_300_K_per_cm3": 4.2e+19, "valence_top_at": "Γ", "distance_to_the_next_valence_band_eV": 0.0}, "structure": {"cell": {"a": 12.623, "b": 7.278, "c": 6.87}, "sites": [["Hg", "4a", 0, 0.1774, 0], ["Cd", "8b", 0.1722, 0.3383, 0.4831], ["Se", "4a", 0, 0.1718, 0.6115], ["S", "8b", 0.1696, 0.3363, 0.114]], "relaxed_in": "r²SCAN+rVV10", "starting_structure": "a calculated one from the Alexandria database"}, "ground_state": {"method": "r²SCAN+rVV10", "program": "dft", "energy_above_hull_meV_per_atom": 29, "magnetic_order": "none"}, "run_times": {"this_property": ["r²SCAN+rVV10 single point with band energies, 6 runs (12 atoms, 72 k-points): from 17 s (bands at 68 k-points) to 34 s (bands at 320 k-points) on 16 vCPUs (AMD EPYC), summing to 2.3 min.", "BoltzTraP2, band interpolation and Boltzmann transport (12 atoms, 5 bands, 292 irreducible k-points): 10 s on 4 vCPUs (AMD EPYC).", "Together these used 38 vCPU-minutes."]}}